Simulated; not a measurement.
{"subject": "a clean grain boundary", "material": "Cu (fcc)", "boundary": "Σ5 (740)/(810)[001] asymmetric tilt boundary", "method": "Plane-wave PAW DFT in our DFT code, at 0 K, without vibrations or spin–orbit coupling. The cell is a periodic bicrystal of 220 atoms, with two equivalent boundaries about 13 Å apart. r²SCAN relaxed its atoms (to 0.01 eV/Å, from a shaken start in place of the program's test for saddles) and its third vector, with the other two held at r²SCAN's bulk lattice. The boundary's energy is the bicrystal's excess over the perfect crystal, on the same k-points in the plane. The work of separation is the energy to part one boundary into two faces in the same repeat, so it has no plastic work and no larger reconstruction. The faces are as the cut leaves them, and may keep part of the boundary. r²SCAN relaxed the faces on a coarser mesh, and their energy is on the bicrystal's. The values in PBEsol and RPBE are single points on r²SCAN's structures, scaled evenly to each method's own bulk volume. The bicrystal's mesh has 32 k-points, a Gaussian smearing of 0.15 eV is extrapolated to none, and the smooth cutoff's middle is 450 eV in r²SCAN, 450 eV in PBEsol and 450 eV in RPBE. The search for lower electronic states was on for these energies.", "search": "Potentials only proposed the structures. 5,082 trials, many with annealing, varied the grains' slide and the boundary's number of atoms, in repeats of up to 2 coincidence cells. Most ran on the learned potential NEP89, and the learned potential PET-MAD ranked the best. The first two searches, which were independent, did not end on the same energy. r²SCAN relaxed 7 candidates, and this is the lowest that ended soundly, or the simplest within 0.003 J/m² plus 0.7% of it. The cut is the weakest that the potential found among 150 flat and wavy ones, with the two weakest compared in r²SCAN.", "lab_check": "This sort missed its lab check, of clean boundaries in metals. The median of three of our higher-energy boundaries stood for a polycrystal. The energies were measured hot, and ours are at 0 K. Works of separation are unchecked.", "our_tests": "These are of samples from all our crystals. Of 62 boundaries searched again, about three times as long and from other seeds, 4 fell by 3 to 5% in energy and no other by over 1%. In 30, grains 1.7 times as thick changed the energy by 1.3% on average (at most 6.5%), and the excess volume by 0.03 Å (10% of its mean). Relaxing 13 again, with no symmetry and the program's own tolerances and test for saddles, left 12 within 0.5%, while one grain of the other transformed. On six, VASP's r²SCAN was within 3% of our DFT code's in the work of separation, and in the energy within 4%, or 0.003 J/m² for a twin of 0.02.", "geometry": {"disorientation_deg": 36.9, "lower_grain's_directions": {"x": "[001]", "y": "[4-70]"}, "r²SCAN_lattice_constants_A": [3.576, 3.576, 3.576], "in_series": ["the misorientation of the (310) twin, on other planes through [001], at 11.3° (the plane's inclination to (310))"]}, "boundary_energy_J_m2": {"r²SCAN": 1.017, "PBEsol": 1.064, "RPBE": 0.823}, "work_of_separation_J_m2": {"r²SCAN": 2.83, "PBEsol": 2.97, "RPBE": 1.97}, "agreement": "The methods agree on the sign of the boundary's energy, and span 24% of r²SCAN's value. The methods agree on the sign of the work of separation, and span 35% of r²SCAN's value.", "r²SCAN_form": {"about": "A bond joins atoms within 3.05 Å. An atom is disturbed if its nearest shells, of twelve or more atoms, lie, as a root mean square, over a tenth of the shortest bond from their places in either grain. A hole's radius is the distance from its middle to the nearest nucleus. Counts are for one boundary.", "excess_volume_A3_per_A2": 0.32, "repeat_in_coincidence_cells": 2, "repeat's_area_A2": 103.1, "the_boundary's_plane_is": "no mirror or glide plane", "disturbed_atoms_per_nm2": 36.9, "net_bonds_missing_per_nm2": 20.4, "bonds_cut_in_separation_per_nm2": 49.5, "shortest_distances_A": {"bicrystal": {"Cu–Cu": 2.3}, "bulk": {"Cu–Cu": 2.53}}, "roomiest_hole's_radius_A": {"bicrystal": 2.04, "bulk": 1.79}}, "r²SCAN_sites": {"about": "The 12 most disturbed of the boundary's unlike sites, and then the bulk's.", "columns": ["element", "height_over_the_boundary_A", "in_each_repeat", "bonds", "shortest_bond_A", "mean_bond_A", "voronoi_volume_A3", "bader_charge_e"], "rows": [["Cu", 0.67, 1, 10, 2.37, 2.48, 11.5, -0.1], ["Cu", 0.67, 1, 10, 2.37, 2.5, 11.6, -0.1], ["Cu", -0.43, 1, 10, 2.41, 2.46, 11.3, -0.1], ["Cu", -0.43, 1, 10, 2.41, 2.46, 11.3, -0.1], ["Cu", 0.0, 1, 10, 2.32, 2.5, 12.0, -0.04], ["Cu", 0.0, 1, 10, 2.32, 2.5, 12.0, -0.04], ["Cu", 0.09, 1, 10, 2.34, 2.53, 12.5, 0.01], ["Cu", 0.06, 1, 11, 2.39, 2.6, 12.8, 0.02], ["Cu", 0.36, 1, 14, 2.55, 2.75, 14.1, 0.12], ["Cu", 0.36, 1, 14, 2.55, 2.75, 14.1, 0.12], ["Cu", -1.09, 1, 10, 2.31, 2.49, 11.9, -0.06], ["Cu", -1.09, 1, 10, 2.3, 2.49, 11.9, -0.06], ["Cu", "bulk", null, 12, 2.53, 2.53, 11.4, 0.0]]}, "r²SCAN_other_forms": [{"repeat_in_coincidence_cells": 2, "boundary_energy_J_m2": 1.027, "excess_volume_A3_per_A2": 0.28}, {"repeat_in_coincidence_cells": 1, "boundary_energy_J_m2": 1.037, "excess_volume_A3_per_A2": 0.31}], "r²SCAN_structure": {"about": "The relaxed bicrystal, in Cartesian Å. One boundary lies at z = 12.51, and the other at about 0.", "cell": [[7.151, 0.0, 0.0], [1.788, 14.414, 0.0], [3.551, -6.048, 25.029]], "atoms": ["Cu 3.55 6.89 0.34", "Cu 7.18 6.88 0.34", "Cu 1.82 13.35 0.56", "Cu 5.34 13.35 0.56", "Cu 5.37 2.86 0.65", "Cu 1.79 5.17 0.85", "Cu 5.36 5.28 0.86", "Cu 3.57 9.36 0.99", "Cu 7.16 9.35 1.00", "Cu 7.13 1.30 1.43", "Cu 3.61 1.30 1.43", "Cu 7.15 11.73 1.51", "Cu 3.58 11.73 1.52", "Cu 5.37 7.75 1.74", "Cu 1.79 7.75 1.77", "Cu 7.13 3.80 2.10", "Cu 3.60 3.80 2.10", "Cu 1.79 -0.23 2.17", "Cu 5.37 -0.27 2.20", "Cu 5.37 10.22 2.41", "Cu 1.79 10.22 2.42", "Cu 7.15 6.19 2.65", "Cu 3.57 6.19 2.65", "Cu 1.79 2.23 2.86", "Cu 5.36 2.20 3.00", "Cu 8.94 12.64 3.05", "Cu 5.36 12.64 3.05", "Cu 3.58 8.64 3.34", "Cu 7.15 8.64 3.34", "Cu 1.79 4.67 3.54", "Cu 5.37 4.68 3.56", "Cu 7.16 0.65 3.80", "Cu 3.56 0.65 3.80", "Cu 7.15 11.09 3.96", "Cu 3.58 11.09 3.97", "Cu 5.36 7.10 4.21", "Cu 1.79 7.09 4.21", "Cu 7.17 3.10 4.48", "Cu 3.56 3.10 4.48", "Cu 1.79 -0.89 4.63", "Cu 5.36 -0.89 4.64", "Cu 8.94 9.54 4.87", "Cu 5.36 9.54 4.87", "Cu 3.57 5.55 5.10", "Cu 7.15 5.55 5.10", "Cu 1.79 1.55 5.34", "Cu 5.36 1.54 5.37", "Cu 5.37 11.98 5.51", "Cu 8.94 11.98 5.51", "Cu 7.15 7.98 5.77", "Cu 3.58 7.98 5.77", "Cu 5.36 3.99 6.01", "Cu 1.79 3.99 6.01", "Cu 7.15 0.00 6.21", "Cu 3.58 0.00 6.21", "Cu 7.15 10.42 6.41", "Cu 3.58 10.43 6.41", "Cu 5.36 6.43 6.65", "Cu 8.94 6.43 6.65", "Cu 7.16 2.43 6.91", "Cu 3.57 2.43 6.91", "Cu 1.79 -1.54 7.05", "Cu 5.36 -1.55 7.08", "Cu 5.36 8.87 7.31", "Cu 8.94 8.87 7.31", "Cu 3.58 4.88 7.55", "Cu 7.15 4.88 7.55", "Cu 1.79 0.89 7.78", "Cu 5.36 0.89 7.79", "Cu 5.38 11.31 7.94", "Cu 8.92 11.31 7.94", "Cu 7.15 7.32 8.20", "Cu 3.58 7.32 8.21", "Cu 5.36 3.32 8.45", "Cu 8.94 3.32 8.46", "Cu 7.14 -0.65 8.62", "Cu 3.59 -0.65 8.62", "Cu 3.57 9.74 8.85", "Cu 7.15 9.74 8.88", "Cu 8.94 5.78 9.08", "Cu 5.36 5.78 9.08", "Cu 7.15 1.77 9.37", "Cu 3.58 1.77 9.37", "Cu 1.79 -2.20 9.42", "Cu 5.36 -2.23 9.56", "Cu 8.94 8.22 9.77", "Cu 5.36 8.23 9.77", "Cu 7.15 4.19 10.00", "Cu 3.57 4.20 10.00", "Cu 8.94 0.27 10.22", "Cu 5.36 0.23 10.25", "Cu 5.34 10.61 10.32", "Cu 8.96 10.61 10.32", "Cu 7.15 6.66 10.65", "Cu 3.57 6.66 10.68", "Cu 5.36 2.68 10.90", "Cu 8.94 2.68 10.91", "Cu 7.18 -1.30 10.99", "Cu 3.54 -1.30 10.99", "Cu 8.93 5.06 11.42", "Cu 5.37 5.06 11.43", "Cu 3.57 9.13 11.56", "Cu 7.15 9.25 11.57", "Cu 3.57 11.56 11.76", "Cu 3.60 1.07 11.86", "Cu 7.12 1.07 11.86", "Cu 8.91 7.53 12.08", "Cu 5.39 7.53 12.08", "Cu 5.87 11.31 12.51", "Cu 8.42 11.31 12.51", "Cu 5.36 -0.83 12.57", "Cu 8.94 -0.57 12.60", "Cu 3.56 3.85 12.87", "Cu 7.16 3.84 12.88", "Cu 8.94 2.02 13.18", "Cu 5.36 2.07 13.19", "Cu 8.93 5.67 13.65", "Cu 5.36 5.67 13.65", "Cu 3.57 7.49 13.69", "Cu 7.15 7.49 13.73", "Cu 8.92 9.31 13.83", "Cu 5.37 9.30 13.82", "Cu 8.93 -3.31 14.10", "Cu 3.55 -1.48 14.32", "Cu 7.17 -1.48 14.32", "Cu 5.36 -3.32 14.43", "Cu 5.36 0.20 14.73", "Cu 8.93 0.23 14.80", "Cu 3.57 1.95 14.84", "Cu 7.14 1.95 14.84", "Cu 8.93 3.68 15.00", "Cu 5.36 3.69 15.01", "Cu 3.57 5.45 15.27", "Cu 7.15 5.45 15.27", "Cu 8.94 7.30 15.48", "Cu 5.35 7.30 15.48", "Cu 10.72 9.08 15.65", "Cu 7.14 9.05 15.70", "Cu 7.20 -3.56 15.94", "Cu 3.51 -3.56 15.94", "Cu 8.93 -1.80 16.17", "Cu 5.35 -1.75 16.23", "Cu 3.57 -0.02 16.46", "Cu 7.14 -0.02 16.46", "Cu 5.36 1.76 16.66", "Cu 8.93 1.78 16.68", "Cu 3.57 3.50 16.83", "Cu 7.14 3.50 16.84", "Cu 8.93 5.26 17.02", "Cu 5.35 5.27 17.02", "Cu 7.14 7.05 17.23", "Cu 10.72 7.06 17.24", "Cu 8.94 8.84 17.46", "Cu 5.34 8.84 17.46", "Cu 5.35 -3.79 17.69", "Cu 8.93 -3.80 17.72", "Cu 7.14 -2.02 17.97", "Cu 3.56 -2.02 17.97", "Cu 8.93 -0.24 18.21", "Cu 5.35 -0.24 18.24", "Cu 3.56 1.54 18.45", "Cu 7.14 1.54 18.45", "Cu 5.35 3.30 18.64", "Cu 8.93 3.31 18.64", "Cu 10.72 5.06 18.80", "Cu 7.14 5.06 18.81", "Cu 8.93 6.83 19.00", "Cu 5.35 6.83 19.00", "Cu 7.14 8.61 19.21", "Cu 10.71 8.61 19.24", "Cu 7.14 -4.03 19.48", "Cu 3.56 -4.03 19.48", "Cu 8.92 -2.25 19.72", "Cu 5.35 -2.26 19.76", "Cu 3.55 -0.48 19.98", "Cu 7.15 -0.48 19.98", "Cu 8.92 1.30 20.21", "Cu 5.35 1.31 20.21", "Cu 7.14 3.10 20.43", "Cu 10.71 3.10 20.43", "Cu 5.35 4.86 20.61", "Cu 8.92 4.87 20.61", "Cu 10.71 6.59 20.77", "Cu 7.14 6.61 20.79", "Cu 8.92 8.38 20.99", "Cu 5.35 8.38 20.99", "Cu 5.35 -4.30 21.22", "Cu 8.92 -4.25 21.28", "Cu 3.50 -2.49 21.51", "Cu 7.19 -2.49 21.51", "Cu 5.35 -0.68 21.74", "Cu 8.92 -0.72 21.80", "Cu 7.14 1.06 21.97", "Cu 10.70 1.06 21.97", "Cu 5.34 2.91 22.17", "Cu 8.92 2.91 22.18", "Cu 7.13 4.68 22.43", "Cu 10.71 4.69 22.45", "Cu 8.92 6.42 22.61", "Cu 5.35 6.42 22.61", "Cu 10.71 8.14 22.64", "Cu 7.13 8.16 22.72", "Cu 5.35 -2.73 23.02", "Cu 3.54 -4.57 23.13", "Cu 7.15 -4.57 23.13", "Cu 8.92 -2.74 23.35", "Cu 10.72 -0.94 23.62", "Cu 7.12 -0.94 23.62", "Cu 5.34 0.88 23.72", "Cu 8.92 0.87 23.76", "Cu 7.13 2.70 23.80", "Cu 10.71 2.69 23.80", "Cu 7.13 6.29 24.26", "Cu 10.71 6.34 24.26", "Cu 5.33 4.52 24.57", "Cu 8.93 4.52 24.57", "Cu 8.92 -5.48 24.85", "Cu 5.34 -5.21 24.88", "Cu 4.07 -2.95 24.94", "Cu 6.62 -2.95 24.94"]}, "run_times": ["search for the boundary's low forms, on the learned potential NEP89 (in LAMMPS) and the learned potential PET-MAD, 4 runs: 1,168 to 1,642 s each on 16 vCPUs (AMD EPYC, Intel Xeon).", "r²SCAN relaxation of the bulk, in our DFT code (1 atoms): 13 s on 16 vCPUs (AMD EPYC).", "r²SCAN relaxation of one form of the boundary, with single points of it and of the perfect crystal, in our DFT code, 4 runs (218 to 222 atoms): 721 to 839 s each on 32 vCPUs (AMD EPYC).", "r²SCAN relaxation of one form of the boundary, with single points of it and of the perfect crystal, in our DFT code, 3 runs (109 to 110 atoms): 427 to 848 s each on 16 vCPUs (AMD EPYC).", "r²SCAN single points of the bicrystal and the perfect crystal, in our DFT code, in which at least one calculation stopped for want of memory, 2 runs: 2,441 to 3,168 s each on 32 vCPUs (AMD EPYC).", "r²SCAN single points of the bicrystal and the perfect crystal, in our DFT code, 3 runs (110 to 222 atoms): 2,763 to 3,868 s each on 32 vCPUs (AMD EPYC, Intel Xeon).", "search for the weakest cut, on the learned potential PET-MAD (220 atoms): 227 s on 16 vCPUs (AMD EPYC).", "r²SCAN relaxation and single point of the cleaved cell, in our DFT code, 2 runs (220 atoms): 3,139 to 3,205 s each on 32 vCPUs (AMD EPYC, Intel Xeon).", "PBEsol relaxation of the bulk, in our DFT code (1 atoms): 12 s on 16 vCPUs (AMD EPYC).", "PBEsol single points of the bicrystal and the perfect crystal, in our DFT code, in which at least one calculation stopped for want of memory: 1,728 s on 32 vCPUs (AMD EPYC).", "PBEsol single points of the bicrystal and the perfect crystal, in our DFT code (220 atoms): 2,448 s on 32 vCPUs (Intel Xeon).", "PBEsol single point of the cleaved cell, in our DFT code (220 atoms): 1,138 s on 32 vCPUs (AMD EPYC).", "RPBE relaxation of the bulk, in our DFT code (1 atoms): 13 s on 16 vCPUs (AMD EPYC).", "RPBE single points of the bicrystal and the perfect crystal, in our DFT code, in which at least one calculation stopped for want of memory: 1,702 s on 32 vCPUs (Intel Xeon).", "RPBE single points of the bicrystal and the perfect crystal, in our DFT code (220 atoms): 1,208 s on 32 vCPUs (AMD EPYC).", "RPBE single point of the cleaved cell, in our DFT code (220 atoms): 1,877 s on 32 vCPUs (AMD EPYC)."]}